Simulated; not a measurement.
{"formula": "Sc5O2", "space_group": "C2/c", "property": "Bader charges", "method": {"name": "r²SCAN, with Bader's analysis of the density", "program": "our DFT code", "known_error": "In our tests on over 100 crystals, our DFT code's and VASP's mean charges of an element differed by 0.01 e in the median, and by about 0.3 e at most, in perchlorates, where our DFT code's match a calculation with all the electrons."}, "notes": ["Sites are numbered by element in the order of the structure's list, and are given only where an element's atoms differ by 0.05 e or more.", "A Bader charge is not an oxidation state: in a salt it's usually smaller, and in an alloy it also counts how the atoms share the space.", "Our own script averages the atoms' charges, and gives any maximum of the density on a bond between two like atoms of a non-metal or metalloid to those atoms.", "The remaining notes are on the crystal's structure and ground state.", "r²SCAN can give a metal moments that are too large, or that the real one lacks, and can choose the wrong order."], "caution": "Some of these results are doubtful; see the notes after them.", "values": {"mean_charges_e": null}, "structure": {"cell": {"a": 14.307, "b": 5.546, "c": 6.145, "beta": 105.87}, "sites": [["Sc", "4e", 0, 0.0957, 0.25], ["Sc", "8f", 0.102, 0.4257, 0.9637], ["Sc", "8f", 0.2021, 0.0715, 0.6403], ["O", "8f", 0.1529, 0.2448, 0.3053]], "relaxed_in": "r²SCAN", "starting_structure": "a calculated one from the Alexandria database"}, "ground_state": {"method": "r²SCAN", "program": "our DFT code", "energy_above_hull_meV_per_atom": 60, "magnetic_order": "ferromagnetic"}, "notes_on_the_results": {"notes": ["A run for this analysis departs from the ground state's: a moment differs by 0.29 μB. So one of the two isn't converged, or they are in different states. For that reason its figures, which follow, don't count as the crystal's values.", "Bader charges, in e, as each element's mean: Sc +0.66 and O −1.57.", "The density has maxima away from the nuclei, whose 0.17 electrons per formula unit belong to no atom.", "Where an element's atoms differ, their charges by site are: Sc1 +0.46, Sc2 +0.66 and Sc3 +0.77.", "The atoms' regions have mean volumes, in Å³, of: Sc 18.2 and O 12.5."]}, "run_times": {"this_property": ["Our DFT code, r²SCAN single point with Bader charges (14 atoms, 420 k-points, spin-polarised): 1.8 min on 16 vCPUs (AMD EPYC)."]}}